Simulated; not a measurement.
{"series": "Permittivity and gap: perovskite SrTiO₃ with n times 1 Ba for Sr, in the lowest arrangement found, as a (001) film at +2% biaxial strain", "what_changes": "the share", "about": "These values are gathered from the members' own records, and the series may have further members that aren't given here. A pair of members is compared in the methods that have both. The methods disagree on it if two put it in opposite orders, each by more than any stated margin, and it's otherwise too close to tell if one is within that margin. Signs are counted likewise. A percentage is null where the mean size is within the margin. Agreement between methods doesn't show that they're right.", "quantities": [{"quantity": "1000 over the static permittivity normal to the film", "methods_and_checks": [{"for": ["n = 0"], "about": "DFT in VASP at 0 K, in small ordered cells, from structures that the learned potential PET-MAD proposed. Each functional has its own relaxations. A ferroelectric cell's permittivity is that of one frozen domain. So a dopant or strain that makes it more polar can lower it here, and yet raise it at room temperature, by bringing the Curie point nearer. No such permittivity has a check against measurements. Of the checks against measurements that bear on such cells, r²SCAN+rVV10 passed 2 and missed 3, as the members' records say. Undoped SrTiO₃ is slightly ferroelectric here in r²SCAN+rVV10 and PBEsol, but not in the LDA, so a change that undoes this can raise its permittivity. The real crystal isn't polar even when cold, because of its ions' quantum motion, which is left out here."}, {"for": ["n = 1 in 4 formula units, Sr₃BaTi₄O₁₂", "n = 3 in 4 formula units, SrBa₃Ti₄O₁₂"], "about": "DFT in VASP at 0 K, in small ordered cells, from structures that the learned potential PET-MAD proposed. Each functional has its own relaxations. A ferroelectric cell's permittivity is that of one frozen domain. So a dopant or strain that makes it more polar can lower it here, and yet raise it at room temperature, by bringing the Curie point nearer. No such permittivity has a check against measurements. Of the checks against measurements that bear on such cells, r²SCAN+rVV10 passed 2 and missed 4, as the members' records say. It missed the check of changes with doping and alloying. A doped cell is one arrangement in one shape of cell, either of which can decide the sign of a change. Undoped SrTiO₃ is slightly ferroelectric here in r²SCAN+rVV10 and PBEsol, but not in the LDA, so a change that undoes this can raise its permittivity. The real crystal isn't polar even when cold, because of its ions' quantum motion, which is left out here."}], "members": [{"member": "n = 0", "note": "By formal charges, its ions' shifts give a polarisation in µC/cm² of 24.1 in r²SCAN+rVV10, 26.2 in PBEsol and 22.6 in the LDA. Its own record lists a doubt.", "r²SCAN+rVV10": 10.3, "PBEsol": 9.5, "LDA": 11.1}, {"member": "n = 1 in 4 formula units, Sr₃BaTi₄O₁₂", "note": "By formal charges, its ions' shifts give a polarisation in µC/cm² of 25.8 in r²SCAN+rVV10, 27.5 in PBEsol and 24.4 in the LDA. Its own record lists a doubt.", "r²SCAN+rVV10": 10.0, "PBEsol": 9.6, "LDA": 11.2}, {"member": "n = 3 in 4 formula units, SrBa₃Ti₄O₁₂", "note": "By formal charges, its ions' shifts give a polarisation in µC/cm² of 28 in r²SCAN+rVV10, 28.4 in PBEsol and 25.4 in the LDA. Its own record lists a doubt.", "r²SCAN+rVV10": 8.5, "PBEsol": 8.3, "LDA": 10.1}], "agreement": {"margin": 0.3, "all methods": {"on_each_member's_sign": {"agree": 3, "disagree": 0}, "on_each_pair's_order": {"agree": 2, "disagree": 0, "too_close_to_tell": 1}}, "PBEsol against r²SCAN+rVV10": {"on_each_member's_sign": {"agree": 3, "disagree": 0}, "on_each_pair's_order": {"agree": 2, "disagree": 0, "too_close_to_tell": 1}, "mean_difference": -0.467, "mean_absolute_difference_as_percent_of_the_mean_size": 4.9, "mean_absolute_difference_in_changes_between_members_as_percent_of_their_mean_size": 33.3}, "LDA against r²SCAN+rVV10": {"on_each_member's_sign": {"agree": 3, "disagree": 0}, "on_each_pair's_order": {"agree": 2, "disagree": 0, "too_close_to_tell": 1}, "mean_difference": 1.2, "mean_absolute_difference_as_percent_of_the_mean_size": 12.5, "mean_absolute_difference_in_changes_between_members_as_percent_of_their_mean_size": 44.4}}}, {"quantity": "1000 over the mean static permittivity", "methods_and_checks": [{"for": ["n = 0"], "about": "DFT in VASP at 0 K, in small ordered cells, from structures that the learned potential PET-MAD proposed. Each functional has its own relaxations. A ferroelectric cell's permittivity is that of one frozen domain. So a dopant or strain that makes it more polar can lower it here, and yet raise it at room temperature, by bringing the Curie point nearer. No such permittivity has a check against measurements. Of the checks against measurements that bear on such cells, r²SCAN+rVV10 passed 2 and missed 3, as the members' records say. Undoped SrTiO₃ is slightly ferroelectric here in r²SCAN+rVV10 and PBEsol, but not in the LDA, so a change that undoes this can raise its permittivity. The real crystal isn't polar even when cold, because of its ions' quantum motion, which is left out here."}, {"for": ["n = 1 in 4 formula units, Sr₃BaTi₄O₁₂", "n = 3 in 4 formula units, SrBa₃Ti₄O₁₂"], "about": "DFT in VASP at 0 K, in small ordered cells, from structures that the learned potential PET-MAD proposed. Each functional has its own relaxations. A ferroelectric cell's permittivity is that of one frozen domain. So a dopant or strain that makes it more polar can lower it here, and yet raise it at room temperature, by bringing the Curie point nearer. No such permittivity has a check against measurements. Of the checks against measurements that bear on such cells, r²SCAN+rVV10 passed 2 and missed 4, as the members' records say. It missed the check of changes with doping and alloying. A doped cell is one arrangement in one shape of cell, either of which can decide the sign of a change. Undoped SrTiO₃ is slightly ferroelectric here in r²SCAN+rVV10 and PBEsol, but not in the LDA, so a change that undoes this can raise its permittivity. The real crystal isn't polar even when cold, because of its ions' quantum motion, which is left out here."}], "members": [{"member": "n = 0", "note": "By formal charges, its ions' shifts give a polarisation in µC/cm² of 24.1 in r²SCAN+rVV10, 26.2 in PBEsol and 22.6 in the LDA. Its own record lists a doubt.", "r²SCAN+rVV10": 13.0, "PBEsol": 12.8, "LDA": 11.7}, {"member": "n = 1 in 4 formula units, Sr₃BaTi₄O₁₂", "note": "By formal charges, its ions' shifts give a polarisation in µC/cm² of 25.8 in r²SCAN+rVV10, 27.5 in PBEsol and 24.4 in the LDA. Its own record lists a doubt.", "r²SCAN+rVV10": 14.7, "PBEsol": 14.1, "LDA": 13.7}, {"member": "n = 3 in 4 formula units, SrBa₃Ti₄O₁₂", "note": "By formal charges, its ions' shifts give a polarisation in µC/cm² of 28 in r²SCAN+rVV10, 28.4 in PBEsol and 25.4 in the LDA. Its own record lists a doubt.", "r²SCAN+rVV10": 16.2, "PBEsol": 15.4, "LDA": 16.0}], "agreement": {"margin": 0.4, "all methods": {"on_each_member's_sign": {"agree": 3, "disagree": 0}, "on_each_pair's_order": {"agree": 3, "disagree": 0}}, "PBEsol against r²SCAN+rVV10": {"on_each_member's_sign": {"agree": 3, "disagree": 0}, "on_each_pair's_order": {"agree": 3, "disagree": 0}, "mean_difference": -0.533, "mean_absolute_difference_as_percent_of_the_mean_size": 3.6, "mean_absolute_difference_in_changes_between_members_as_percent_of_their_mean_size": 18.7}, "LDA against r²SCAN+rVV10": {"on_each_member's_sign": {"agree": 3, "disagree": 0}, "on_each_pair's_order": {"agree": 3, "disagree": 0}, "mean_difference": -0.833, "mean_absolute_difference_as_percent_of_the_mean_size": 5.7, "mean_absolute_difference_in_changes_between_members_as_percent_of_their_mean_size": 34.4}}}, {"quantity": "the permittivity between fields of ±1 MV/cm normal to the film", "methods_and_checks": [{"for": ["n = 0"], "about": "DFT in VASP at 0 K, in small ordered cells, from structures that the learned potential PET-MAD proposed. Each functional has its own relaxations. Of the checks against measurements that bear on such cells, r²SCAN+rVV10 passed none and missed 1, as the members' records say."}, {"for": ["n = 1 in 4 formula units, Sr₃BaTi₄O₁₂", "n = 3 in 4 formula units, SrBa₃Ti₄O₁₂"], "about": "DFT in VASP at 0 K, in small ordered cells, from structures that the learned potential PET-MAD proposed. Each functional has its own relaxations. Of the checks against measurements that bear on such cells, r²SCAN+rVV10 passed none and missed 1, as the members' records say. A doped cell is one arrangement in one shape of cell, either of which can decide the sign of a change."}], "members": [{"member": "n = 0", "note": "Its own record lists a doubt.", "r²SCAN+rVV10": 90.6, "PBEsol": 98.7, "LDA": 86.1}, {"member": "n = 1 in 4 formula units, Sr₃BaTi₄O₁₂", "note": "Its own record lists a doubt.", "r²SCAN+rVV10": 92.6, "PBEsol": 96.8, "LDA": 85.8}, {"member": "n = 3 in 4 formula units, SrBa₃Ti₄O₁₂", "note": "Its own record lists a doubt.", "r²SCAN+rVV10": 103.0, "PBEsol": 106.0, "LDA": 90.9}], "agreement": {"margin": 2.7, "all methods": {"on_each_member's_sign": {"agree": 3, "disagree": 0}, "on_each_pair's_order": {"agree": 2, "disagree": 0, "too_close_to_tell": 1}}, "PBEsol against r²SCAN+rVV10": {"on_each_member's_sign": {"agree": 3, "disagree": 0}, "on_each_pair's_order": {"agree": 2, "disagree": 0, "too_close_to_tell": 1}, "mean_difference": 5.1, "mean_absolute_difference_as_percent_of_the_mean_size": 5.3, "mean_absolute_difference_in_changes_between_members_as_percent_of_their_mean_size": 41.1}, "LDA against r²SCAN+rVV10": {"on_each_member's_sign": {"agree": 3, "disagree": 0}, "on_each_pair's_order": {"agree": 2, "disagree": 0, "too_close_to_tell": 1}, "mean_difference": -7.8, "mean_absolute_difference_as_percent_of_the_mean_size": 8.2, "mean_absolute_difference_in_changes_between_members_as_percent_of_their_mean_size": 61.3}}}, {"quantity": "the gap, in eV", "methods_and_checks": [{"for": ["n = 0"], "about": "DFT in VASP at 0 K, in small ordered cells, from structures that the learned potential PET-MAD proposed. Each functional has its own relaxations, but for the hybrids and any G₀W₀, which are on the r²SCAN+rVV10 structures. Of the checks against measurements that bear on such cells, HSE06 passed 1 and missed none, as the members' records say."}, {"for": ["n = 1 in 4 formula units, Sr₃BaTi₄O₁₂", "n = 3 in 4 formula units, SrBa₃Ti₄O₁₂"], "about": "DFT in VASP at 0 K, in small ordered cells, from structures that the learned potential PET-MAD proposed. Each functional has its own relaxations, but for the hybrids and any G₀W₀, which are on the r²SCAN+rVV10 structures. Of the checks against measurements that bear on such cells, HSE06 passed 1 and missed none, as the members' records say. A doped cell is one arrangement in one shape of cell, either of which can decide the sign of a change."}], "members": [{"member": "n = 0", "note": "Its own record lists a doubt.", "r²SCAN+rVV10": 2.64, "PBEsol": 2.3, "LDA": 2.22, "HSE06": 3.78, "dielectric-dependent hybrid": 3.81}, {"member": "n = 1 in 4 formula units, Sr₃BaTi₄O₁₂", "note": "Its own record lists a doubt.", "r²SCAN+rVV10": 2.55, "PBEsol": 2.19, "LDA": 2.11, "HSE06": 3.68, "dielectric-dependent hybrid": 3.71}, {"member": "n = 3 in 4 formula units, SrBa₃Ti₄O₁₂", "note": "Its own record lists a doubt.", "r²SCAN+rVV10": 2.67, "PBEsol": 2.25, "LDA": 2.15, "HSE06": 3.79, "dielectric-dependent hybrid": 3.84}], "agreement": {"margin": 0.02, "all methods": {"on_each_member's_sign": {"agree": 3, "disagree": 0}, "on_each_pair's_order": {"agree": 2, "disagree": 1}}, "PBEsol against r²SCAN+rVV10": {"on_each_member's_sign": {"agree": 3, "disagree": 0}, "on_each_pair's_order": {"agree": 2, "disagree": 1}, "mean_difference": -0.373, "mean_absolute_difference_as_percent_of_the_mean_size": 14.2, "mean_absolute_difference_in_changes_between_members_as_percent_of_their_mean_size": 66.7}, "LDA against r²SCAN+rVV10": {"on_each_member's_sign": {"agree": 3, "disagree": 0}, "on_each_pair's_order": {"agree": 2, "disagree": 1}, "mean_difference": -0.46, "mean_absolute_difference_as_percent_of_the_mean_size": 17.6, "mean_absolute_difference_in_changes_between_members_as_percent_of_their_mean_size": 83.3}, "HSE06 against r²SCAN+rVV10": {"on_each_member's_sign": {"agree": 3, "disagree": 0}, "on_each_pair's_order": {"agree": 2, "disagree": 0, "too_close_to_tell": 1}, "mean_difference": 1.13, "mean_absolute_difference_as_percent_of_the_mean_size": 43.1, "mean_absolute_difference_in_changes_between_members_as_percent_of_their_mean_size": 16.7}, "dielectric-dependent hybrid against r²SCAN+rVV10": {"on_each_member's_sign": {"agree": 3, "disagree": 0}, "on_each_pair's_order": {"agree": 3, "disagree": 0}, "mean_difference": 1.17, "mean_absolute_difference_as_percent_of_the_mean_size": 44.5, "mean_absolute_difference_in_changes_between_members_as_percent_of_their_mean_size": 8.3}}}]}